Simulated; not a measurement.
{"formula": "Ti4TaRu5", "space_group": "P4/mmm", "property": "relaxed structure and formation energy", "method": {"name": "r²SCAN", "program": "dft", "known_error": "On alloys and other crystals with few anions or none in our tests, it missed measured formation enthalpies by 0.05 eV per atom and volumes by 1.5% on average. Its competing phases and elements may have used any of our builds. Put on one zero, their energies agreed within 0.13 meV per atom in nine of ten, but about one magnetic run in fifty ended in another state."}, "notes": ["A learned potential took the relaxation's first steps, and DFT finished it. No distortion of lower symmetry was looked for, except any that an order of spins or orbitals brings, so the crystal may be unstable against one.", "The values with spin–orbit coupling rest on a further run, with no atom moved. All the others leave it out.", "The hull is built from a list of measured and predicted phases of these elements, in the same method. Most of those were relaxed by a learned potential and then loosely by DFT, which in a few left the potential's cell as it was.", "In our tests the cohesive energies of 22 transition metals missed by 0.4 eV per atom on average, and a compound carries its elements' errors in proportion.", "The states at the Fermi level are averaged over about 0.1 eV.", "A label such as Ti1 counts that element's sites, in the structure's order.", "The formation energy is relative to ω-Ti (lower in r²SCAN than its usual form), bcc Ta and hcp Ru.", "Our list of phases has no other structure of this formula, so none was compared."], "structure": {"cell": {"a": 3.083, "c": 15.43}, "sites": [["Ti", "2g", 0, 0, 0.2047], ["Ti", "2g", 0, 0, 0.4015], ["Ta", "1a", 0, 0, 0], ["Ru", "1d", 0.5, 0.5, 0.5], ["Ru", "2h", 0.5, 0.5, 0.1037], ["Ru", "2h", 0.5, 0.5, 0.3015]], "relaxed_in": "r²SCAN", "before_relaxation": {"source": "a calculated one from the Alexandria database", "space_group": "P4/mmm", "cell": {"a": 3.097, "c": 15.526}, "sites": [["Ti", "2g", 0, 0, 0.2048], ["Ti", "2g", 0, 0, 0.4016], ["Ta", "1a", 0, 0, 0], ["Ru", "1d", 0.5, 0.5, 0.5], ["Ru", "2h", 0.5, 0.5, 0.1045], ["Ru", "2h", 0.5, 0.5, 0.3018]]}}, "values": {"formation_energy_eV_per_atom": -0.755, "energy_above_hull_meV_per_atom": 9, "cohesive_energy_eV_per_atom": 6.57, "band_gap_eV": 0.0, "states_at_fermi_level_per_eV_per_atom": 0.3, "unenhanced_sommerfeld_coefficient_mJ_per_K2_per_mol_of_atoms": 0.71, "density_g_per_cm3": 9.94, "volume_Å3_per_atom": 14.66, "magnetic_order": "none", "formation_energy_with_spin_orbit_eV_per_atom": -0.756, "band_gap_with_spin_orbit_eV": 0.0, "states_at_fermi_level_with_spin_orbit_per_eV_per_atom": 0.3, "dimensions_of_bonding": 3, "is_polar": false, "nearest_neighbours_Å": {"Ti–Ru": 2.64, "Ta–Ru": 2.7}, "neighbours": {"Ti1": "8 Ru (4 at 2.64 and 4 at 2.68 Å), 5 Ti (1 at 3.04 and 4 at 3.08 Å) and 1 Ta at 3.16 Å", "Ti2": "8 Ru (4 at 2.66 and 4 at 2.67 Å) and 6 Ti (2 at 3.04 and 4 at 3.08 Å)", "Ta": "8 Ru at 2.70 Å, 4 Ta at 3.08 Å and 2 Ti at 3.16 Å", "Ru1": "8 Ti at 2.66 Å and 6 Ru (2 at 3.06 and 4 at 3.08 Å)", "Ru2": "4 Ti at 2.68 Å, 4 Ta at 2.70 Å and 6 Ru (1 at 3.05, 4 at 3.08 and 1 at 3.20 Å)", "Ru3": "8 Ti (4 at 2.64 and 4 at 2.67 Å) and 6 Ru (1 at 3.05, 1 at 3.06 and 4 at 3.08 Å)"}, "lowest_mixture_of_other_formulas": [{"formula": "Ti5TaRu6", "space_group": "Immm", "share_of_atoms": 0.96, "formation_energy_eV_per_atom": -0.778, "structure_is_from": "Alexandria"}, {"formula": "TaRu", "space_group": "P2/m", "share_of_atoms": 0.04, "formation_energy_eV_per_atom": -0.429, "structure_is_from": "our own calculations"}], "energy_above_that_mixture_meV_per_atom": 9}, "notes_on_the_results": {"notes": ["The relaxed crystal is itself among the listed phases, one from Alexandria.", "No lower state came from starting with parallel spins."]}, "run_times": {"relaxation_and_ground_state": ["The learned potential PET-MAD, first guess at the structure, which DFT may not use (10 atoms): 10 s on 4 vCPUs (AMD EPYC).", "r²SCAN single point, 5 runs (10 atoms): from 7 s (256 k-points, light settings) to 13 s (576 k-points) on 4 vCPUs (AMD EPYC), summing to 50 s.", "r²SCAN relaxation (10 atoms, 288 k-points, 6 steps): 11 s on 16 vCPUs (Intel Xeon).", "r²SCAN single point with band energies (10 atoms, 324 k-points, bands at 162 k-points): 13 s on 16 vCPUs (Intel Xeon).", "r²SCAN single point with density of states (10 atoms, 162 k-points, 1,296-point k-mesh for the density of states): 13 s on 4 vCPUs (AMD EPYC).", "r²SCAN+SOC single point with density of states (10 atoms, 162 k-points, 1,296-point k-mesh for the density of states): 36 s on 16 vCPUs (Intel Xeon).", "Together these used 21 vCPU-minutes."]}}